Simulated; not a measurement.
{"formula": "NaSr4B3N6", "space_group": "Im-3m", "property": "band gap", "method": {"name": "HSE06, without phonons or spin–orbit coupling, but for the values that name the coupling", "program": "dft", "known_error": "In our tests on 150 semiconductors to which it gave 1 to 4 eV, HSE06 missed the measured gap by 0.3 eV on average, and was up to about 1 eV too narrow in ionic ones."}, "structure": {"cell": {"a": 7.536}, "sites": [["Na", "2a", 0, 0, 0], ["Sr", "8c", 0.25, 0.25, 0.25], ["B", "6b", 0, 0.5, 0.5], ["N", "12e", 0.3222, 0, 0]], "relaxed_in": "r²SCAN", "starting_structure": "a measured one from the Crystallography Open Database"}, "values": {"band_gap_eV": 3.11, "gap_type": "indirect", "valence_top_at": "H", "conduction_bottom_at": "Γ", "least_direct_gap_eV": 3.99, "least_direct_gap_at": "Γ", "band_gap_with_spin_orbit_eV": 3.11}, "ground_state": {"method": "r²SCAN", "program": "dft", "energy_above_hull_meV_per_atom": 0, "band_gap_eV": 2.48, "magnetic_order": "none"}, "notes_on_the_results": {"notes": ["Spin–orbit coupling doesn't change the gap in r²SCAN on this structure, and so is taken not to change HSE06's."]}, "run_times": {"this_property": ["HSE06 single point (14 atoms, 4×4×4 k-mesh): 15 s on 16 vCPUs (AMD EPYC).", "r²SCAN+SOC single point with band energies (14 atoms, 4×4×4 k-mesh, with a search for the band edges over many further k-points): 9 s on 16 vCPUs (AMD EPYC).", "Together these used 6.4 vCPU-minutes.", "Of these, the runs added for a study of the band edges with spin–orbit coupling (methods run: r²SCAN+SOC) used 2.4 vCPU-minutes.", "A calculation may also rest on runs that weren't added for it."]}}